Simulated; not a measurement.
{"series": "Loss of an alkene from X in WX6, in the gas", "what_changes": "the ligand X", "about": "These values are gathered from the members' own records, and the series may have further members that aren't given here. A pair of members is compared in the methods that have both. The methods disagree on it if two put it in opposite orders, each by more than any stated margin, and it's otherwise too close to tell if one is within that margin. Signs are counted likewise. A percentage is null where the mean size is within the margin. Agreement between methods doesn't show that they're right.", "quantities": [{"quantity": "the reaction's enthalpy at 298 K, in kJ/mol", "methods_and_checks": ["Single points, in Gaussian bases, on PBE0-D3(BJ) structures, with shared vibrational and spin–orbit terms. CCSD(T) is in a triple-zeta basis, with MP2's correction to quadruple zeta. A member may never have been made. The check that follows covers only the members that are marked as within it. On 16 measured enthalpies of reductive elimination (of H2, CH4, SiH4 or a halogen, mostly from groups 13 and 14), ωB97M-V is off by a mean of 11 kJ/mol (3.7%), and passes the marks that were set beforehand."], "members": [{"member": "W(NEtMe)6 (X = NEtMe, ethylmethylamido)", "ωB97M-V": 64.7, "PBE0-D3(BJ)": 75.8, "r²SCAN-D4": 68.0, "ωB97M(2)": 72.6}, {"member": "W(NEt2)6 (X = NEt2, diethylamido)", "ωB97M-V": 41.6, "PBE0-D3(BJ)": 55.4, "r²SCAN-D4": 44.4, "ωB97M(2)": 50.1}, {"member": "W(OEt)6 (X = OEt, ethoxo)", "ωB97M-V": 69.4, "PBE0-D3(BJ)": 78.9, "r²SCAN-D4": 73.4, "ωB97M(2)": 71.8}, {"member": "W(OiPr)6 (X = OiPr, isopropoxo)", "ωB97M-V": 82.7, "PBE0-D3(BJ)": 84.8, "r²SCAN-D4": 81.7, "ωB97M(2)": 84.8}, {"member": "W(OtBu)6 (X = OtBu, tert-butoxo)", "ωB97M-V": 61.2, "PBE0-D3(BJ)": 62.2, "r²SCAN-D4": 55.8, "ωB97M(2)": 61.0}], "agreement": {"margin": 4.0, "all methods": {"on_each_member's_sign": {"agree": 5, "disagree": 0}, "on_each_pair's_order": {"agree": 8, "disagree": 0, "too_close_to_tell": 2}}, "PBE0-D3(BJ) against ωB97M-V": {"on_each_member's_sign": {"agree": 5, "disagree": 0}, "on_each_pair's_order": {"agree": 8, "disagree": 0, "too_close_to_tell": 2}, "mean_difference": 7.5, "mean_absolute_difference_as_percent_of_the_mean_size": 11.7, "mean_absolute_difference_in_changes_between_members_as_percent_of_their_mean_size": 38.3}, "r²SCAN-D4 against ωB97M-V": {"on_each_member's_sign": {"agree": 5, "disagree": 0}, "on_each_pair's_order": {"agree": 9, "disagree": 0, "too_close_to_tell": 1}, "mean_difference": 0.74, "mean_absolute_difference_as_percent_of_the_mean_size": 5.2, "mean_absolute_difference_in_changes_between_members_as_percent_of_their_mean_size": 25.6}, "ωB97M(2) against ωB97M-V": {"on_each_member's_sign": {"agree": 5, "disagree": 0}, "on_each_pair's_order": {"agree": 8, "disagree": 0, "too_close_to_tell": 2}, "mean_difference": 4.14, "mean_absolute_difference_as_percent_of_the_mean_size": 6.6, "mean_absolute_difference_in_changes_between_members_as_percent_of_their_mean_size": 25.7}}}, {"quantity": "the saddle point's enthalpy over the separate reactants at 298 K, in kJ/mol", "methods_and_checks": ["Single points, in Gaussian bases, on PBE0-D3(BJ) structures, with shared vibrational and spin–orbit terms. CCSD(T) is in a triple-zeta basis, with MP2's correction to quadruple zeta. A member may never have been made. The check that follows covers only the members that are marked as within it. A check on 9 measured activation energies (of β-hydride elimination from alkyls of B, Al and Ga, and of the decay of SiH4, Si2H6 and GeH4) missed its marks, as only 5 gave a saddle in PBE0. With ωB97M-V added for such saddles, 9 of the same cases give one, and ωB97M-V is off by a mean of 10 kJ/mol (6.3%), and most on Si2H6, whose saddle lies under its products. Its changes between like molecules are 83% off, and too few are clear for a verdict."], "members": [{"member": "W(NEtMe)6 (X = NEtMe, ethylmethylamido)", "ωB97M-V": 270.8, "PBE0-D3(BJ)": 269.5, "r²SCAN-D4": 261.8, "ωB97M(2)": 277.5}, {"member": "W(NEt2)6 (X = NEt2, diethylamido)", "ωB97M-V": 272.2, "PBE0-D3(BJ)": 268.4, "r²SCAN-D4": 259.5, "ωB97M(2)": 276.5}, {"member": "W(OEt)6 (X = OEt, ethoxo)", "ωB97M-V": 255.2, "PBE0-D3(BJ)": 257.1, "r²SCAN-D4": 242.5, "ωB97M(2)": 251.3}, {"member": "W(OiPr)6 (X = OiPr, isopropoxo)", "ωB97M-V": 229.1, "PBE0-D3(BJ)": 231.8, "r²SCAN-D4": 220.4, "ωB97M(2)": 228.6}, {"member": "W(OtBu)6 (X = OtBu, tert-butoxo)", "note": "PBE0-D3(BJ) gave no saddle here that could be followed down to both sides, so for this barrier the structures and vibrations of the saddle and the reactants are ωB97M-V's.", "ωB97M-V": 195.5, "PBE0-D3(BJ)": 189.8, "r²SCAN-D4": 178.6, "ωB97M(2)": 193.1}], "agreement": {"margin": 4.0, "all methods": {"on_each_member's_sign": {"agree": 5, "disagree": 0}, "on_each_pair's_order": {"agree": 9, "disagree": 0, "too_close_to_tell": 1}}, "PBE0-D3(BJ) against ωB97M-V": {"on_each_member's_sign": {"agree": 5, "disagree": 0}, "on_each_pair's_order": {"agree": 9, "disagree": 0, "too_close_to_tell": 1}, "mean_difference": -1.24, "mean_absolute_difference_as_percent_of_the_mean_size": 1.3, "mean_absolute_difference_in_changes_between_members_as_percent_of_their_mean_size": 11.5}, "r²SCAN-D4 against ωB97M-V": {"on_each_member's_sign": {"agree": 5, "disagree": 0}, "on_each_pair's_order": {"agree": 9, "disagree": 0, "too_close_to_tell": 1}, "mean_difference": -12.0, "mean_absolute_difference_as_percent_of_the_mean_size": 4.9, "mean_absolute_difference_in_changes_between_members_as_percent_of_their_mean_size": 10.3}, "ωB97M(2) against ωB97M-V": {"on_each_member's_sign": {"agree": 5, "disagree": 0}, "on_each_pair's_order": {"agree": 9, "disagree": 0, "too_close_to_tell": 1}, "mean_difference": 0.84, "mean_absolute_difference_as_percent_of_the_mean_size": 1.5, "mean_absolute_difference_in_changes_between_members_as_percent_of_their_mean_size": 14.3}}}]}